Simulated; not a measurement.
{"formula": "AgZn2GaSe4", "space_group": "I-42m", "property": "self-trapping of a carrier as a small polaron", "of": {"carrier": "electron"}, "method": {"name": "r²SCAN supercell at one k-point, searched from several distortions in PBEsol, with the carrier's self-interaction avoided by taking its energy from an orbital of the distorted, neutral cell and its forces from a run with a twentieth of it", "program": "VASP 6.6.1, with our DFT code for the permittivities", "known_error": "In 34 cases in oxides and halides, of which only three were free holes, it agreed with measurement on whether a carrier traps itself."}, "notes": ["A starting distortion around a single atom was calculated for Ga and Zn, and for no other element.", "The remaining notes are on the crystal's structure and ground state.", "r²SCAN puts Cu's and Ag's filled d levels too high, so such a compound's gap is typically 0.6 to 1.1 eV too narrow, and can close."], "caution": "The crystal's structure or ground state is in some doubt; see the notes after the results.", "structure": {"cell": {"a": 5.823, "c": 11.212}, "sites": [["Ag", "2a", 0, 0, 0], ["Zn", "4d", 0, 0.5, 0.25], ["Ga", "2b", 0, 0, 0.5], ["Se", "8i", 0.2346, 0.2346, 0.3707]], "relaxed_in": "r²SCAN", "starting_structure": "a calculated one from the Materials Project"}, "values": {"trapping_energy_eV": 0.0}, "ground_state": {"method": "r²SCAN", "program": "our DFT code", "energy_above_hull_meV_per_atom": 9, "magnetic_order": "none"}, "notes_on_the_results": {"notes": ["The supercell has 48 atoms, and its images lie 10.8 Å apart. In that cell, at one mean-value k-point, away from Γ, VASP relaxed two starting distortions with PBEsol, in which none bound the electron, and then the likeliest of them with r²SCAN. In r²SCAN, at that k-point, the undistorted cell's lowest empty orbital is 53% on Se, 24% on Zn, 17% on Ga and 7% on Ag, counting only what lies within spheres about the atoms, which would miss much of it if it is s-like.", "No self-trapped electron was found. From the likeliest starting structure it spread too far to count as localised in both functionals, even when the forces that it exerts on the atoms were artificially increased. So the trapping energy is given as 0. A large polaron, wider than the cell, isn't ruled out.", "The remaining notes are on the crystal's structure and ground state.", "Learned potentials relaxed some other structures of this formula and put them higher, and DFT didn't calculate them, so one may still be lower."]}, "run_times": {"this_property": ["Our DFT code, r²SCAN single point (8 atoms, 75 k-points): 5 s on 4 vCPUs (Intel Xeon 6975P-C).", "Our DFT code, r²SCAN DFPT Γ-point phonons, permittivity and Born charges with their ground state (8 atoms, 147 k-points, 8×8×8 k-mesh for the density and further k-points of its own for the field's response): 74 s on 16 vCPUs (AMD EPYC).", "pydefect, finite-size charge corrections: 2 s on 4 vCPUs (Intel Xeon)."]}}